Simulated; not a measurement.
{"formula": "Zr2CoPd", "space_group": "C2/m", "property": "altermagnetism and spin splitting", "method": {"name": "r²SCAN", "program": "dft", "known_error": "Its classing of a given order agreed with a second analysis for all 137 antiferromagnets in our tests, so it is as sure as the calculated order and structure."}, "notes": ["In the calculated order, spins are opposed in all of the Co–Co pairs at 2.75 Å and in none at 3.22 Å. The real crystal's pattern can be another.", "The remaining notes are on the crystal's structure and ground state.", "r²SCAN puts the magnetic metals Cr, Fe and Co too low in energy beside many of their compounds, so one that has been made can seem unstable, most of all where that element is among its competing phases.", "r²SCAN can give a metal moments that are too large, or that the real one lacks, and can choose the wrong order."], "structure": {"cell": {"a": 13.149, "b": 3.216, "c": 8.653, "beta": 129.73}, "sites": [["Zr", "4i", 0.1337, 0, 0.2418], ["Zr", "4i", 0.1466, 0, 0.787], ["Co", "4i", 0.4122, 0, 0.0361], ["Pd", "4i", 0.4105, 0, 0.5395]], "relaxed_in": "r²SCAN", "starting_structure": "a guess, made by putting other elements into another crystal's structure, and relaxing or resizing it with learned potentials"}, "values": {"is_altermagnet": false, "largest_spin_moment_within_a_sphere_μB": 0.89}, "ground_state": {"method": "r²SCAN", "program": "dft", "energy_above_hull_meV_per_atom": 4, "magnetic_order": "antiferromagnetic"}, "notes_on_the_results": {"notes": ["It isn't an altermagnet, since an inversion takes one spin's atoms to the other's, which makes the two spins' bands the same at every k-point. None of the orders that were searched is one."]}}